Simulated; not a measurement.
{"formula": "ZrPtSi", "space_group": "Pnma", "property": "a calculation that gave no result", "of": {"calculation": "a search for hops in a learned potential", "settings": {"ion": "Pt", "by": "vacancy"}}, "method": {"name": "a search for hops in a learned potential, for the crystal as relaxed in r²SCAN", "program": "UPET 0.3.1, and the DFT code"}, "structure": {"cell": {"a": 6.629, "b": 3.912, "c": 7.567}, "sites": [["Zr", "4c", 0.024, 0.25, 0.1781], ["Pt", "4c", 0.1453, 0.25, 0.5647], ["Si", "4c", 0.2641, 0.25, 0.8785]], "relaxed_in": "r²SCAN", "starting_structure": "a measured one from the Crystallography Open Database"}, "ground_state": {"method": "r²SCAN", "program": "dft", "energy_above_hull_meV_per_atom": 0, "magnetic_order": "none"}, "notes_on_the_results": {"notes": ["No barrier is given for Pt by vacancies, since the lowest path that was found between Pt's own sites needs a hop of 2.92 Å, while Si's lie 2.48 Å from them, so that a cycle of jumps through those, which isn't tried, may be lower. So DFT had no sound path to calculate. The search ran in the learned potential PET-MAD, in a supercell of 48 atoms that repeats every 10.1 Å, with the crystal's lattice held. The vacancy and its saddles were then relaxed again in a cell of 288 atoms (17.1 Å), whose energies are given. Energies are counted from the vacancy's lowest form. The lowest hops are one of 2.92 Å, with its saddle at 2.88 eV; one of 4.48 Å, at 6.41 eV. Of 7 candidate hops, 2 were followed to a saddle. The search dropped 5 of the 7 beforehand, for lying over about 5 eV halfway or for sliding to another resting place. As the potential relaxes them, without DFT, the hops that it followed to a saddle cross the crystal along b at 2.88 eV, which fails a check and may be far off. That figure doesn't count as a value. Every barrier, place, length and energy here, but the perfect crystal's, comes from structures that the learned potential relaxed and DFT didn't. Within one search, any second potential only recalculates the energies, with no atom moved, and its figures aren't given here."]}, "run_times": {"this_calculation": ["The learned potential PET-MAD, relaxations and nudged elastic bands for a vacancy's hops, then single points of the smaller cell in PET-OMat (47 atoms, at least 2 paths, minima and saddles relaxed again with 287 atoms): 29 min on 16 vCPUs (Intel Xeon)."]}}